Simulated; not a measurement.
{"formula": "Ca4In2Ga", "space_group": "R-3m", "property": "plasma frequency and Fermi velocity", "method": {"name": "r²SCAN", "program": "The DFT code and BoltzTraP2 26.3.1", "known_error": "In our tests on 28 metals, its plasma frequencies missed the measured ones by 13% in the median and were mostly too high, most of all in the magnets Fe and FeSn, at 1.7 and 2.6 times the measured."}, "notes": ["BoltzTraP2 interpolated the bands from 728 irreducible k-points. The sums over the Fermi surface are at 300 K, without spin–orbit coupling. The plasma frequency is Drude's, unscreened. All electrons are taken to have one mean free path λ, which isn't calculated. Correlations that make electrons heavier are left out."], "values": {"plasma_frequency_eV": 2.67, "rms_fermi_velocity_1e5_m_per_s": 3.99, "resistivity_times_mean_free_path_1e-16_ohm_m2": 30.2, "lowest_plasma_frequency_eV": 2.34, "highest_plasma_frequency_eV": 2.81, "resistivity_times_mean_free_path_along_best_axis_1e-16_ohm_m2": 26.5, "resistivity_times_mean_free_path_along_worst_axis_1e-16_ohm_m2": 42.0}, "structure": {"cell": {"a": 5.327, "c": 26.39}, "sites": [["Ca", "6c", 0, 0, 0.1236], ["Ca", "6c", 0, 0, 0.3735], ["In", "6c", 0, 0, 0.2509], ["Ga", "3a", 0, 0, 0]], "relaxed_in": "r²SCAN", "starting_structure": "a calculated one from the Alexandria database"}, "ground_state": {"method": "r²SCAN", "program": "dft", "energy_above_hull_meV_per_atom": 93, "magnetic_order": "none"}, "notes_on_the_results": {"notes": ["The plasma frequency is 2.81 eV in the ab plane and 2.34 along c, with a root mean square of 2.67. On their own k-mesh, these sums have 0.53 states per eV and atom at the Fermi level.", "The resistivity times λ is 26.5 × 10⁻¹⁶ Ω m² in the ab plane and 42.0 along c, with a harmonic mean of 30.2."]}, "run_times": {"this_property": ["r²SCAN single point with band energies (7 atoms, 242 k-points, bands at 48 k-points): 17 s on 4 vCPUs (Intel Xeon).", "r²SCAN single point with band energies, 6 runs (7 atoms, 242 k-points): from 10 s (bands at 132 k-points) to 25 s (bands at 320 k-points) on 16 vCPUs, summing to 99 s.", "BoltzTraP2, band interpolation and Boltzmann transport, 4 runs (7 atoms, 4 bands): from 3 s (48 irreducible k-points) to 4 s (728 irreducible k-points) on 4 vCPUs (AMD EPYC), summing to 14 s.", "Together these used 28 vCPU-minutes."]}}